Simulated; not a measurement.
{"formula": "BaCd2Si3O9", "space_group": "P-1", "property": "electric field gradients and quadrupole couplings", "method": {"name": "r²SCAN", "program": "dft", "known_error": "In our tests on 74 crystals, 83 quadrupole couplings of various elements lay typically 10% from the measured ones, and within 25% four times in five, though small ones can be far off."}, "notes": ["The gradients are for atoms at rest. Vzz is the tensor's principal value of largest size. A coupling is the size of eQVzz/h, for the isotope's tabulated quadrupole moment Q (Stone, IAEA, INDC(NDS)-0833, 2021). A site's number counts its element's sites in the structure's order.", "The remaining notes are on the crystal's structure and ground state.", "The gap in r²SCAN is typically 20 to 30% too narrow, by our tests."], "caution": "Some of these results are doubtful; see the notes after them.", "values": {"sites": {"Ba": {"Vzz_1e21_V_per_m2": 13.2, "asymmetry": 0.78, "isotope": "137Ba", "quadrupole_coupling_size_MHz": 75.1, "highest_NQR_line_MHz": 41.2}, "Cd1": {"Vzz_1e21_V_per_m2": -7.47, "asymmetry": 0.28}, "Cd2": {"Vzz_1e21_V_per_m2": 11.7, "asymmetry": 0.61}, "Si1": {"Vzz_1e21_V_per_m2": 4.14, "asymmetry": 0.98}, "Si2": {"Vzz_1e21_V_per_m2": 3.66, "asymmetry": 0.79}, "Si3": {"Vzz_1e21_V_per_m2": 3.78, "asymmetry": 0.68}, "O1": {"Vzz_1e21_V_per_m2": 5.06, "asymmetry": 0.93, "Vzz_axis": "at 32° to its shortest bond (to Si)", "isotope": "17O", "quadrupole_coupling_size_MHz": 3.14, "highest_NQR_line_MHz": 0.839}, "O2": {"Vzz_1e21_V_per_m2": 7.16, "asymmetry": 0.43, "Vzz_axis": "at 25° to its shortest bond (to Si)", "isotope": "17O", "quadrupole_coupling_size_MHz": 4.43, "highest_NQR_line_MHz": 1.29}, "O3": {"Vzz_1e21_V_per_m2": 4.27, "asymmetry": 0.9, "Vzz_axis": "towards a neighbouring Si", "isotope": "17O", "quadrupole_coupling_size_MHz": 2.64, "highest_NQR_line_MHz": 0.711}, "O4": {"Vzz_1e21_V_per_m2": 4.14, "asymmetry": 0.64, "Vzz_axis": "towards a neighbouring Si", "isotope": "17O", "quadrupole_coupling_size_MHz": 2.57, "highest_NQR_line_MHz": 0.72}, "O5": {"Vzz_1e21_V_per_m2": -4.45, "asymmetry": 0.62, "Vzz_axis": "at 85° to its shortest bond (to Si)", "isotope": "17O", "quadrupole_coupling_size_MHz": 2.75, "highest_NQR_line_MHz": 0.776}, "O6": {"Vzz_1e21_V_per_m2": 3.71, "asymmetry": 0.17, "Vzz_axis": "towards a neighbouring Si", "isotope": "17O", "quadrupole_coupling_size_MHz": 2.3, "highest_NQR_line_MHz": 0.685}, "O7": {"Vzz_1e21_V_per_m2": 7.01, "asymmetry": 0.84, "Vzz_axis": "at 27° to its shortest bond (to Si)", "isotope": "17O", "quadrupole_coupling_size_MHz": 4.34, "highest_NQR_line_MHz": 1.18}, "O8": {"Vzz_1e21_V_per_m2": 4.41, "asymmetry": 0.61, "Vzz_axis": "towards a neighbouring Si", "isotope": "17O", "quadrupole_coupling_size_MHz": 2.73, "highest_NQR_line_MHz": 0.769}, "O9": {"Vzz_1e21_V_per_m2": 6.86, "asymmetry": 0.6, "Vzz_axis": "at 30° to its shortest bond (to Si)", "isotope": "17O", "quadrupole_coupling_size_MHz": 4.24, "highest_NQR_line_MHz": 1.2}}}, "structure": {"cell": {"a": 6.581, "b": 6.825, "c": 9.447, "alpha": 88.63, "beta": 70.85, "gamma": 77.68}, "sites": [["Ba", "2i", 0.1709, 0.454, 0.1558], ["Cd", "2i", 0.2156, 0.9378, 0.8257], ["Cd", "2i", 0.2941, 0.204, 0.4808], ["Si", "2i", 0.2184, 0.7428, 0.4781], ["Si", "2i", 0.3015, 0.9434, 0.187], ["Si", "2i", 0.3792, 0.4033, 0.7722], ["O", "2i", 0.0091, 0.6685, 0.5823], ["O", "2i", 0.1434, 0.8729, 0.3464], ["O", "2i", 0.1551, 0.0164, 0.0819], ["O", "2i", 0.2266, 0.6, 0.8705], ["O", "2i", 0.2353, 0.2691, 0.7255], ["O", "2i", 0.3316, 0.871, 0.5601], ["O", "2i", 0.4134, 0.5509, 0.3732], ["O", "2i", 0.4186, 0.1117, 0.2231], ["O", "2i", 0.4881, 0.7294, 0.1197]], "relaxed_in": "r²SCAN", "starting_structure": "a guess, made by putting other elements into another crystal's structure, and relaxing or resizing it with learned potentials"}, "ground_state": {"method": "r²SCAN", "program": "dft", "energy_above_hull_meV_per_atom": 0, "magnetic_order": "none"}, "notes_on_the_results": {"notes": ["By Löwdin's projections, O2's p orbital along the axis of Vzz holds 1.60 electrons, and the two across it 1.80 each on average; O7's p orbital along the axis of Vzz holds 1.60 electrons, and the two across it 1.79 each on average; O9's p orbital along the axis of Vzz holds 1.60 electrons, and the two across it 1.78 each on average. These counts move charge from anions to cations, so they compare only between sites with like neighbours, and to about 0.03 electron. In our tests an imbalance of under 0.2 electron followed the gradient poorly.", "Where the asymmetry is near 1, Vzz's sign and axis say little."]}, "run_times": {"this_property": ["r²SCAN single point with electric field gradients (30 atoms, 120 k-points): 10 s on 16 vCPUs (AMD EPYC).", "r²SCAN single point (30 atoms, 120 k-points): 15 s on 16 vCPUs (AMD EPYC).", "Together these used 6.7 vCPU-minutes."]}}